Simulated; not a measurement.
{"formula": "Sc2MgHfRh4", "space_group": "R-3m", "property": "Bader charges", "method": {"name": "r²SCAN, with Bader's analysis of the density", "program": "our DFT code", "known_error": "In our tests on over 100 crystals, our DFT code's and VASP's mean charges of an element differed by 0.01 e in the median, and by about 0.3 e at most, in perchlorates, where our DFT code's match a calculation with all the electrons."}, "notes": ["Sites are numbered by element in the order of the structure's list, and are given only where an element's atoms differ by 0.05 e or more.", "A Bader charge is not an oxidation state: in a salt it's usually smaller, and in an alloy it also counts how the atoms share the space.", "Our own script averages the atoms' charges, and gives any maximum of the density on a bond between two like atoms of a non-metal or metalloid to those atoms.", "Electrons between the atoms, as in an electride, count as an atom's unless the density has a maximum there.", "The values leave out spin–orbit coupling."], "values": {"mean_charges_e": {"Sc": 1.58, "Mg": 1.57, "Hf": 1.64, "Rh": -1.59}, "charges_of_unlike_sites_e": {"Rh1": -1.49, "Rh2": -1.69}, "mean_basin_volumes_Å3": {"Sc": 9.9, "Mg": 5.5, "Hf": 12.9, "Rh": 23.0}}, "structure": {"cell": {"a": 4.521, "c": 22.055}, "sites": [["Sc", "6c", 0, 0, 0.2549], ["Mg", "3a", 0, 0, 0], ["Hf", "3b", 0, 0, 0.5], ["Rh", "6c", 0, 0, 0.1271], ["Rh", "6c", 0, 0, 0.3777]], "relaxed_in": "r²SCAN", "starting_structure": "a calculated one from the Alexandria database"}, "ground_state": {"method": "r²SCAN", "program": "our DFT code", "energy_above_hull_meV_per_atom": 8, "magnetic_order": "none"}, "run_times": {"this_property": ["Our DFT code, r²SCAN single point with Bader charges (8 atoms, 864 k-points): 24 s on 4 vCPUs (AMD EPYC)."]}}